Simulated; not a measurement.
{"formula": "BaAuIn", "space_group": "P-62m", "property": "Bader charges", "method": {"name": "r²SCAN, with Bader's analysis of the density", "program": "our DFT code", "known_error": "In our tests on over 100 crystals, our DFT code's and VASP's mean charges of an element differed by 0.01 e in the median, and by about 0.3 e at most, in perchlorates, where our DFT code's match a calculation with all the electrons."}, "notes": ["A Bader charge is not an oxidation state: in a salt it's usually smaller, and in an alloy it also counts how the atoms share the space.", "Our own script averages the atoms' charges, and gives any maximum of the density on a bond between two like atoms of a non-metal or metalloid to those atoms.", "Electrons between the atoms, as in an electride, count as an atom's unless the density has a maximum there.", "The values leave out spin–orbit coupling."], "caution": "The crystal's structure or ground state is in some doubt; see the notes after the results.", "values": {"mean_charges_e": {"Ba": 1.24, "Au": -1.17, "In": -0.07}, "mean_basin_volumes_Å3": {"Ba": 27.3, "Au": 32.1, "In": 28.6}}, "structure": {"cell": {"a": 8.207, "c": 4.528}, "sites": [["Ba", "3f", 0.419, 0, 0], ["Au", "1a", 0, 0, 0], ["Au", "2d", "1/3", "2/3", 0.5], ["In", "3g", 0.773, 0, 0.5]], "relaxed_in": "r²SCAN", "starting_structure": "a calculated one from the Open Quantum Materials Database"}, "ground_state": {"method": "r²SCAN", "program": "our DFT code", "energy_above_hull_meV_per_atom": 38, "magnetic_order": "none"}, "notes_on_the_results": {"notes": ["The remaining notes are on the crystal's structure and ground state.", "Another structure of this formula, one built by analogy with a form of SrAuIn, in space group Pnma, lies 18 meV per atom below the crystal."]}, "run_times": {"this_property": ["Our DFT code, r²SCAN single point with Bader charges (9 atoms, 396 k-points): 33 s on 4 vCPUs (AMD EPYC)."]}}